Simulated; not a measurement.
{"material": "amorphous In₅₆Sn₄₄ oxide", "family": "amorphous oxide semiconductors", "design": {"base": "In", "second": "Sn", "second_percent": 44, "third": null, "third_percent": 0, "fourth": null, "fourth_percent": 0}, "nominal_atomic_percent": {"In": 20.59, "O": 63.24, "Sn": 16.18}, "method": "One cell of this glass, which learned potentials quenched from the melt and DFT then relaxed. One cell's values scatter about the glass's. Springs kept the hot anions from pairing. So fast a quench leaves more disorder than a real glass has, and the composition may really crystallise or unmix. VASP then calculated the cells in r²SCAN+rVV10 at one k-point, without spin. A cell counts as relaxed if no force is over 0.15 eV/Å. A learned potential proposes how the ions follow a strain or a field, and directions in which it slides are pinned. That can leave one cell's modulus a fifth too high. The moduli are Voigt's averages, an upper bound. Neighbours are counted within 1.32 times the cation's usual distance to its three nearest anions, and their means are over the cations. The mean bond length averages each kind of bond's median. The formation energy is from the elements' crystals and molecules, whose runs had their own cutoff and k-meshes, with no correction. The electrons' responses are plain r²SCAN's. The spectrum is of independent electrons on a finer mesh, with the empty bands raised by HSE06's shift. Tauc's line is fitted where α is 30,000 to 200,000 per cm, and no gap is given where it ends well below the cells' lowest transitions. The index is at 633 nm, from ε∞ in a finite field, with that spectrum's dispersion.", "check_against_measurements": {"summary": "Against measurements on dense films and bulk glasses of oxides and oxynitrides, this method's mean error, and its root-mean-square error in a change, were: density 1% low and 5% (45 cases); Young's modulus 18% low and 21% (29 cases); index 1% high and 3% (34 cases); dielectric constant κ 3% low and 37% (76 cases); Tauc gap 13% low and 23% (31 cases, and 1 with no value). Over amorphous materials of all sorts, they were 1% high and 2% for 50 bond lengths, and 1% high and 13% for 53 coordination numbers. No formation energy or thermal conductivity was compared.", "properties": {"density": {"bar": "met", "least_change_taken_as_resolved": "12%"}, "Young's modulus": {"bar": "missed, with an error in a change of 21% (23% among films), against a bar of 11% and 64% for predicting no change", "least_change_taken_as_resolved": "26%"}, "refractive index": {"bar": "missed, with an error in a change of 4.1% among films, against a bar of 3.5% and 19% for predicting no change", "least_change_taken_as_resolved": "7%"}, "dielectric constant κ": {"bar": "missed, with an error in a change of 37% (45% among films), against a bar of 15% and 90% for predicting no change", "least_change_taken_as_resolved": "57%"}, "mean bond length": {"bar": "missed, with an error in a change of 2.7% among films, against a bar of 2% and 22% for predicting no change", "least_change_taken_as_resolved": "4%"}, "mean coordination number": {"bar": "missed, with an error in a change of 13% (15% among films), against a bar of 10% and 69% for predicting no change", "least_change_taken_as_resolved": "17%"}}}, "atoms_in_the_cell": {"In": 20, "O": 62, "Sn": 16}, "density_g_per_cm3": 6.714, "youngs_modulus_gpa": 120.348, "mean_coordination": 5.722, "mean_bond_length_angstrom": 2.114, "formation_energy_ev_per_atom": -1.795, "bulk_modulus_gpa": 122.554, "shear_modulus_gpa": 45.029, "failures": [], "structure_from_the_learned_potential": {"cubic_cell_side_angstrom": 10.876, "positions_angstrom": {"In": [[2.763, 5.422, 6.492], [7.486, 6.983, 4.353], [4.541, 9.234, 5.364], [7.948, 3.694, 3.432], [4.944, 1.875, 3.077], [2.181, 0.227, 3.468], [8.275, 4.438, 6.96], [0.033, 8.749, 10.177], [2.909, 4.744, 3.257], [3.073, 2.655, 0.436], [8.318, 6.578, 9.677], [10.04, 0.546, 4.926], [7.293, 10.155, 2.782], [5.674, 5.216, 1.202], [4.579, 0.457, 7.881], [2.811, 10.331, 0.192], [1.396, 10.786, 7.325], [7.621, 9.33, 6.716], [6.931, 1.444, 5.979], [2.637, 8.134, 8.032]], "O": [[0.754, 1.344, 2.515], [3.708, 1.216, 4.598], [1.844, 6.115, 8.387], [6.881, 9.691, 0.436], [3.338, 9.837, 7.016], [5.622, 2.245, 7.536], [1.23, 6.924, 0.026], [1.505, 3.764, 6.999], [3.698, 4.089, 5.226], [7.278, 3.895, 1.402], [5.475, 9.199, 3.457], [9.663, 7.691, 0.711], [9.724, 5.172, 10.547], [8.305, 8.354, 3.092], [0.994, 8.628, 6.635], [0.823, 9.748, 1.112], [6.458, 1.016, 1.944], [5.752, 10.62, 6.261], [3.701, 6.162, 1.388], [4.083, 7.339, 9.4], [9.28, 10.674, 1.97], [8.057, 10.741, 4.891], [8.977, 7.921, 5.862], [1.291, 4.521, 1.795], [4.956, 2.117, 10.277], [0.869, 6.31, 5.602], [4.732, 10.43, 9.813], [3.02, 6.721, 3.912], [9.668, 4.861, 2.634], [4.497, 4.622, 10.382], [9.514, 2.437, 4.092], [0.203, 9.631, 4.032], [10.059, 5.289, 7.687], [10.247, 0.222, 7.095], [4.097, 8.778, 0.926], [9.924, 2.568, 1.111], [3.495, 0.79, 1.769], [2.89, 9.184, 3.942], [1.961, 4.098, 10.104], [1.676, 1.237, 10.663], [8.502, 2.429, 6.947], [2.781, 1.518, 7.559], [7.566, 0.026, 8.017], [1.766, 9.567, 9.272], [5.871, 6.412, 2.963], [1.223, 0.888, 5.337], [7.856, 1.644, 10.166], [6.445, 2.579, 4.322], [7.898, 5.077, 5.004], [4.798, 5.02, 7.666], [6.323, 8.437, 8.464], [3.835, 7.264, 6.517], [6.24, 7.879, 5.807], [9.723, 7.868, 8.713], [7.375, 4.217, 9.342], [7.506, 6.197, 7.718], [0.376, 7.289, 2.852], [10.066, 10.793, 9.945], [4.186, 3.554, 2.065], [10.075, 2.819, 9.223], [1.51, 3.442, 4.195], [6.579, 6.779, 10.819]], "Sn": [[10.102, 8.893, 2.372], [10.755, 0.749, 0.771], [5.568, 8.491, 10.356], [0.574, 4.211, 8.681], [5.617, 6.83, 7.483], [5.49, 3.617, 8.944], [8.614, 3.445, 10.772], [6.257, 0.664, 10.863], [9.132, 1.098, 8.523], [0.044, 3.229, 2.883], [2.889, 5.934, 10.358], [2.512, 2.474, 5.736], [10.785, 5.985, 1.302], [10.431, 7.159, 6.948], [4.303, 7.731, 2.649], [1.38, 7.928, 4.513]]}}, "structure_relaxed_by_dft": {"cubic_cell_side_angstrom": 10.866, "positions_angstrom": {"In": [[2.781, 5.409, 6.479], [7.494, 6.975, 4.356], [4.538, 9.259, 5.354], [7.939, 3.706, 3.428], [4.93, 1.863, 3.067], [2.168, 0.214, 3.464], [8.254, 4.42, 6.981], [0.041, 8.742, 10.163], [2.913, 4.737, 3.253], [3.052, 2.65, 0.445], [8.314, 6.601, 9.685], [10.022, 0.55, 4.929], [7.281, 10.143, 2.768], [5.669, 5.209, 1.207], [4.579, 0.463, 7.884], [2.811, 10.322, 0.191], [1.391, 10.771, 7.325], [7.625, 9.339, 6.722], [6.904, 1.465, 5.95], [2.641, 8.124, 8.022]], "O": [[0.765, 1.351, 2.504], [3.713, 1.183, 4.6], [1.838, 6.107, 8.374], [6.879, 9.679, 0.438], [3.337, 9.832, 7.008], [5.604, 2.263, 7.509], [1.227, 6.919, 0.025], [1.51, 3.753, 6.987], [3.716, 4.064, 5.213], [7.282, 3.904, 1.397], [5.461, 9.203, 3.446], [9.646, 7.683, 0.701], [9.718, 5.173, 10.533], [8.294, 8.338, 3.071], [0.996, 8.614, 6.621], [0.829, 9.736, 1.118], [6.45, 1.018, 1.932], [5.76, 10.622, 6.27], [3.686, 6.154, 1.398], [4.069, 7.34, 9.407], [9.271, 10.673, 1.967], [8.04, 10.734, 4.889], [8.971, 7.918, 5.85], [1.297, 4.506, 1.787], [4.949, 2.116, 10.257], [0.862, 6.29, 5.59], [4.721, 10.419, 9.815], [3.015, 6.707, 3.925], [9.662, 4.869, 2.641], [4.499, 4.634, 10.361], [9.5, 2.431, 4.08], [0.196, 9.622, 4.03], [10.045, 5.278, 7.675], [10.222, 0.197, 7.091], [4.087, 8.766, 0.935], [9.923, 2.576, 1.109], [3.49, 0.786, 1.768], [2.882, 9.166, 3.93], [1.96, 4.092, 10.093], [1.668, 1.235, 10.645], [8.487, 2.406, 6.945], [2.778, 1.517, 7.558], [7.546, 10.863, 8.085], [1.771, 9.56, 9.26], [5.866, 6.407, 2.972], [1.219, 0.879, 5.339], [7.865, 1.644, 10.174], [6.43, 2.588, 4.296], [7.881, 5.065, 5.021], [4.798, 5.025, 7.645], [6.307, 8.432, 8.461], [3.834, 7.262, 6.502], [6.24, 7.887, 5.792], [9.724, 7.862, 8.698], [7.369, 4.205, 9.323], [7.503, 6.198, 7.723], [0.384, 7.282, 2.843], [10.064, 10.779, 9.934], [4.188, 3.549, 2.055], [10.069, 2.814, 9.202], [1.516, 3.426, 4.189], [6.572, 6.777, 10.823]], "Sn": [[10.091, 8.886, 2.363], [10.743, 0.753, 0.768], [5.558, 8.484, 10.351], [0.576, 4.213, 8.665], [5.621, 6.834, 7.457], [5.481, 3.624, 8.929], [8.612, 3.45, 10.759], [6.262, 0.664, 10.842], [9.118, 1.089, 8.518], [0.046, 3.227, 2.881], [2.885, 5.931, 10.349], [2.519, 2.458, 5.73], [10.78, 5.978, 1.3], [10.419, 7.144, 6.938], [4.296, 7.72, 2.655], [1.37, 7.918, 4.514]]}}, "run_times": ["melt and quench on the learned potential PET-MAD-S 1.6, 3 runs (98 atoms): 7,139 to 14,833 s each on 4 vCPUs (Intel Xeon).", "r²SCAN+rVV10 relaxation in VASP, 6 runs (98 to 103 atoms): 444 to 2,503 s each on 16 vCPUs (AMD EPYC, Intel Xeon).", "r²SCAN response to a field in VASP, 4 runs (98 to 103 atoms): 1,370 to 4,574 s each on 16 vCPUs (AMD EPYC, Intel Xeon).", "r²SCAN+rVV10 force constants in VASP, 4 runs (98 to 103 atoms): 835 to 1,515 s each on 16 vCPUs (AMD EPYC, Intel Xeon).", "r²SCAN+rVV10 elastic constants in VASP, 6 runs (98 to 103 atoms): 1,243 to 1,827 s each on 16 vCPUs (AMD EPYC, Intel Xeon).", "HSE06 levels in VASP, 4 runs (98 to 103 atoms): 291 to 472 s each on 16 vCPUs (AMD EPYC, Intel Xeon).", "r²SCAN optical spectrum in VASP, 4 runs (98 to 103 atoms): 1,121 to 1,787 s each on 16 vCPUs (AMD EPYC, Intel Xeon).", "melt and quench on the learned potential PET-MAD-S 1.6 (with VASP's single points, to correct its pressure), 3 runs (98 to 103 atoms): 2,922 to 6,002 s each on 16 vCPUs (AMD EPYC, Intel Xeon)."]}